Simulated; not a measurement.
{"formula": "Li2GeV2SiO10", "space_group": "Pm", "property": "refractive index and optical absorption", "method": {"name": "r²SCAN by independent particles, moved to HSE06's gap, without excitons, local fields, phonons or spin–orbit coupling", "program": "dft", "known_error": "In our tests on 54 crystals with direct gaps over 1.2 eV, it missed the refractive index measured below the gap by 3% on average, while Abbe numbers were about a quarter too high, and absorption near the edge was often only half the measured."}, "notes": ["The onsets share the error of HSE06's gap. In our tests on 25 oxides of early transition metals to which it gave 2 to 4 eV, HSE06 missed the measured gap, mostly an edge of absorption, by 0.4 eV on average, and was usually too wide.", "The remaining notes are on the crystal's structure and ground state.", "In our tests on thirteen oxides of pentavalent V, the gap in r²SCAN was from 13% narrower than the measured one to 30% wider, and more often wider."], "caution": "The crystal's structure or ground state is in some doubt; see the notes after the results.", "structure": {"cell": {"a": 4.655, "b": 6.237, "c": 6.427, "beta": 94.14}, "sites": [["Li", "2c", 0, 0.2583, 0], ["Ge", "1a", 0.4834, 0, 0.7447], ["V", "1a", 0.6084, 0, 0.2417], ["V", "1b", 0.3941, 0.5, 0.7382], ["Si", "1b", 0.5184, 0.5, 0.2379], ["O", "1a", 0.2666, 0, 0.1927], ["O", "1a", 0.6658, 0, 0.5175], ["O", "1a", 0.7443, 0, 0.9526], ["O", "1b", 0.2722, 0.5, 0.0467], ["O", "1b", 0.3705, 0.5, 0.461], ["O", "1b", 0.7341, 0.5, 0.7995], ["O", "2c", 0.2585, 0.2247, 0.757], ["O", "2c", 0.7207, 0.2866, 0.225]], "relaxed_in": "r²SCAN", "starting_structure": "a calculated one from the Alexandria database"}, "values": {"refractive_index_at_long_wavelengths": 1.94, "electronic_permittivity": 3.75, "refractive_index_at_589_nm": 1.99, "refractive_index_at_589_nm_by_polarisation": {"at 14° from a": 1.93, "along b": 2.01, "at 18° from c": 2.04}, "birefringence_at_long_wavelengths": 0.09, "birefringence_at_589_nm": 0.115, "abbe_number": 22, "onset_of_direct_absorption_at_1_per_μm_eV": 3.99, "onset_above_band_gap_eV": 0.32, "onset_of_direct_absorption_at_10_per_μm_eV": 4.09, "direct_absorption_at_589_nm_per_μm": 0, "efficiency_of_an_ideal_solar_cell_0.5_μm_thick_by_direct_absorption_percent": 0.0}, "ground_state": {"method": "r²SCAN", "program": "dft", "energy_above_hull_meV_per_atom": 51, "magnetic_order": "none"}, "notes_on_the_results": {"notes": ["Every transition is moved up by 1.35 eV, which makes the least direct gap 3.98 eV, as in HSE06. The band gap in HSE06 is 3.68 eV, and without phonons nothing is absorbed between the two.", "The transition across r²SCAN's least direct gap, at Γ, is weak: its Kane energy 2|p|²/m is 0.01 eV, as a mean over polarisations. The first transition at that point whose mean Kane energy is 1 eV or more lies 2.78 eV higher.", "Some polarisation reaches 1 per μm at 3.98 eV, and at 4.13 eV all of them do, a spread of 0.15 eV. The first polarisation lies along b and the last nearly perpendicular to the bc plane, 90° apart.", "Up to 11 eV, the mean ε₂, smoothed by 0.1 eV, has peaks of 1.3 at 4.2 eV, 3.8 at 5.3 eV, 5.5 at 7.3 eV and 3.7 at 9.1 eV.", "The remaining notes are on the crystal's structure and ground state.", "Learned potentials relaxed some other structures of this formula and put them higher, and DFT didn't calculate them, so one may still be lower."]}, "run_times": {"this_property": ["HSE06 single point with band energies (16 atoms, 54 k-points, bands at 6 k-points): 27 s on 16 vCPUs (Intel Xeon).", "r²SCAN single point with independent-particle optics (16 atoms, 90 k-points, 108 bands, k·p interpolation between the k-points): 88 s on 4 vCPUs (Intel Xeon).", "r²SCAN single point with independent-particle optics (16 atoms, 90 k-points, 1 k-point for the optics, 35 empty bands): 47 s on 4 vCPUs (Intel Xeon).", "Together these used 16 vCPU-minutes."]}}